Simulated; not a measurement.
{"formula": "MnB2", "space_group": "P6/mmm", "property": "thermal expansion", "method": {"name": "the quasi-harmonic approximation to first order (Grüneisen's relation), by finite displacements in r²SCAN", "program": "The DFT code for the forces and stresses, with our own scripts for the phonons and their sums", "known_error": "In our test of r²SCAN on 24 metals, mostly elements, the mean coefficient near 300 K was typically 10% from the measured one, and nine in ten were within 27%, while along an axis r²SCAN and PBEsol differed by up to 7 × 10⁻⁶/K in seven metals, and by 17 in a layered one."}, "notes": ["The phonons are frozen waves at 6 special wavevectors, in supercells of up to 18 atoms, with the crystal pulled and pushed by up to 0.8%.", "The modes and the stiffness are kept as at 0 K, so above 300 K a real crystal's coefficient usually rises further than these do.", "The full quasi-harmonic approximation, which lets the crystal soften as it swells and here, as a simplification, takes each frequency as a straight line in the strain, is no surer than the first order.", "In our test, a finer set of wavevectors typically moved the Grüneisen parameter of a group of modes by under 0.1, but by up to 0.4, and its mean frequency by up to 6%.", "The listed modes are at the volume of 0 K, and their Grüneisen parameters are for pressure from all sides. A single mode's is less sure than a group's, above all at a low frequency.", "In a metal the axes are much less sure than their mean.", "Left out are defects, melting and other changes of phase, and any anharmonicity beyond the modes' shift with strain.", "The spins are held in their order of 0 K at every temperature, so the change of volume as that order is lost, as in Invar, is left out too, as is their heat capacity.", "Heat's excitation of an ion's low-lying d or f levels isn't calculated, so where such levels are unequally filled the axes can be far off.", "In our test of r²SCAN on magnetic metals, the mean coefficient was 1% too high for Fe, 18% too high for Co, 19% too low for Ni (against values from memory), and 2.4 times the measured one for Cr, which is near its Néel point.", "A mean coefficient is over the directions, and at one temperature unless a range is named. The bulk moduli are Reuss's bound. Those at 0 and 300 K are the static lattice's at those temperatures' volumes, so they have only the softening that comes from swelling. The modes are grouped by frequency, and their Grüneisen parameters are weighted by heat capacity. Those, the thermal pressures and any compliances are at the volume of 0 K with zero-point motion, and the mean coefficient is the thermal pressure over three times the modulus there.", "Wavevectors q are in the reciprocal axes of the conventional cell.", "The remaining notes are on the crystal's structure and ground state.", "r²SCAN can give a metal moments that are too large, or that the real one lacks, and can choose the wrong order."], "caution": "Some of these results are doubtful; see the notes after them.", "structure": {"cell": {"a": 3.005, "c": 3.02}, "sites": [["Mn", "1a", 0, 0, 0], ["B", "2d", "1/3", "2/3", 0.5]], "relaxed_in": "r²SCAN", "starting_structure": "a measured one from the Crystallography Open Database"}, "values": {"mean_linear_expansion_at_300_K_1e-6_per_K": 8.2, "expansion_by_axis_at_300_K_1e-6_per_K": {"a": 5.7, "b": 5.7, "c": 13.4}, "thermal_pressure_by_axis_at_300_K_MPa_per_K": {"a": 4.3, "b": 4.3, "c": 4.4}, "compliances_at_0_K_per_TPa": {"S11 + S12": 1.61, "S13": -0.3, "S33": 3.63}, "mean_linear_expansion_by_temperature_1e-6_per_K": {"100 K": 3.3, "200 K": 6.4, "300 K": 8.2, "400 K": 9.3, "500 K": 10.0, "700 K": 10.7, "1000 K": 11.1, "1300 K": null}, "mean_linear_expansion_from_300_to_1000_K_1e-6_per_K": 10.3, "fully_quasi_harmonic_expansion_at_300_K_1e-6_per_K": 8.5, "mean_gruneisen_parameter_at_300_K": 1.29, "mean_frequency_by_third_of_the_modes_cm-1": {"lowest": 192, "middle": 479, "highest": 785}, "gruneisen_parameter_by_third_of_the_modes": {"lowest": 1.7, "middle": 1.0, "highest": 0.9}, "part_of_mean_expansion_by_third_of_the_modes_1e-6_per_K": {"lowest": 5.1, "middle": 2.1, "highest": 1.0}, "thermal_pressure_at_300_K_MPa_per_K": 4.4, "zero_point_swelling_percent_of_volume": 1.05, "volume_at_300_K_Å3_per_atom": 7.99, "density_at_300_K_g_per_cm3": 5.3, "static_bulk_modulus_GPa": 184, "bulk_modulus_at_0_K_GPa": 177, "bulk_modulus_at_300_K_GPa": 174, "heat_capacity_at_constant_pressure_at_300_K_J_per_K_mol_atoms": 16.3, "specific_heat_at_300_K_J_per_g_K": 0.64, "electrons_part_of_heat_capacity_J_per_K_mol_atoms": 0.1, "calculated_wavevectors": [{"at": "q = (0, 0, 1/6)", "percent_of_zone": 7.4, "modes_as_cm-1_and_gruneisen_parameter": [[82, 2.1], [82, 2.1], [126, 1.9], [369, 1.85], [369, 1.85], [476, 1.63], [538, 0.52], [872, 0.92], [872, 0.92]]}, {"at": "A", "percent_of_zone": 3.7, "modes_as_cm-1_and_gruneisen_parameter": [[168, 2.0], [168, 2.0], [198, 1.02], [348, 1.92], [348, 1.92], [478, 1.77], [536, 0.46], [891, 0.94], [891, 0.94]]}, {"at": "q = (1/3, 0, 1/6)", "percent_of_zone": 44.4, "modes_as_cm-1_and_gruneisen_parameter": [[180, 1.85], [182, 1.7], [219, 1.85], [437, 0.91], [457, 1.31], [518, 0.46], [635, 0.86], [857, 1.12], [865, 0.89]]}, {"at": "q = (1/3, 0, 1/2)", "percent_of_zone": 22.2, "modes_as_cm-1_and_gruneisen_parameter": [[195, 1.48], [196, 0.95], [211, 1.68], [459, 0.84], [495, 1.34], [536, 0.49], [648, 0.77], [847, 0.92], [853, 1.14]]}, {"at": "q = (1/3, 1/3, 1/6)", "percent_of_zone": 14.8, "modes_as_cm-1_and_gruneisen_parameter": [[212, 1.66], [212, 1.66], [214, 1.92], [483, 0.74], [483, 0.74], [600, 0.16], [740, 1.01], [740, 1.01], [874, 1.19]]}, {"at": "H", "percent_of_zone": 7.4, "modes_as_cm-1_and_gruneisen_parameter": [[208, 1.23], [208, 1.23], [220, 1.89], [505, 0.92], [505, 0.92], [605, 0.25], [746, 0.94], [746, 0.94], [879, 1.14]]}]}, "measured": ["The measured bulk modulus is 169.9 GPa, with its pressure derivative fixed at 4, by x-ray diffraction under pressure (Meng et al., Chinese Physics B, 2014).", "Measured: density 5.3 g/cm³ (hexagonal, 298 K).", "Measured: density 5.3 g/cm³.", "Measured: heat capacity 53.6 J/(mol K) (hexagonal, 298.15 K).", "Measured: heat capacity 53.6 J/(mol K), or 17.9 J/(K·mol of atoms) (hexagonal, 298.15 K).", "Measured: linear thermal expansion coefficient 5.1 10⁻⁶/K (in the basal plane, 300 K, high-temperature X-ray powder diffraction).", "Measured: linear thermal expansion coefficient 14.6 10⁻⁶/K (along c, 300 K, high-temperature X-ray powder diffraction).", "Measured: volume 7.92 Å³/atom (diffraction).", "Measured: volume 7.93 Å³/atom (diffraction)."], "ground_state": {"method": "r²SCAN", "program": "dft", "energy_above_hull_meV_per_atom": 3, "magnetic_order": "antiferromagnetic"}, "notes_on_the_results": {"notes": ["The wavevectors were chosen by the learned potential PET-OMat, which gives 8.7 × 10⁻⁶/K for the mean coefficient at 300 K, on a structure that the potential relaxed and DFT didn't. In our tests such a set typically missed a denser one's mean coefficient by 1%, and one time in ten by 4%, and an axis by three times as much.", "By 1300 K its length along an axis has changed by over 1.7%, beyond which this first-order theory isn't trusted. At face value, and if the crystal stays solid, its mean coefficient is 11.3 × 10⁻⁶/K at 1300 K, which isn't counted as a result.", "No mode at these wavevectors has a negative Grüneisen parameter.", "In DFT the crystal has no imaginary mode at the wavevectors that were calculated for these numbers, near the volume that zero-point motion gives it. The electrons are smeared by 0.25 eV, which can hide an instability that comes from states near the Fermi level. The crystal is stable throughout the zone in the learned potential PET-OMat, on a structure that the potential relaxed and DFT didn't.", "A separate calculation of its harmonic spectrum, by frozen waves, found no imaginary mode at its own wavevectors."]}, "run_times": {"this_property": ["The learned potential PET-OMat, relaxation, and quasi-harmonic phonons in supercells (3-atom unit cell): 47 s on 4 vCPUs (Intel Xeon).", "r²SCAN single point, 10 runs (6 atoms, 3,610 k-points, spin-polarised): 12 to 18 s each on 4 vCPUs (AMD EPYC), summing to 2.6 min.", "r²SCAN single point, 36 runs (spin-polarised): from 8 s (6 atoms, 594 k-points) to 38 s (18 atoms, 252 k-points) on 16 vCPUs (AMD EPYC), summing to 13 min.", "Together these used 3.8 vCPU-hours."]}}